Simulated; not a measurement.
{"formula": "ZrPt3", "space_group": "P6_3/mmc", "property": "relaxed structure and formation energy", "method": {"name": "r²SCAN", "program": "our DFT code", "known_error": "On alloys and other crystals with few anions or none in our tests, it missed measured formation enthalpies by 0.05 eV per atom and volumes by 1.5% on average. Its competing phases and elements may have used any of our builds. Put on one zero, their energies agreed within 0.13 meV per atom in nine of ten, but about one magnetic run in fifty ended in another state."}, "notes": ["A learned potential took the relaxation's first steps, and DFT finished it. No distortion of lower symmetry was looked for, except any that an order of spins or orbitals brings, so the crystal may be unstable against one.", "The values with spin–orbit coupling rest on a further run, with no atom moved. All the others leave it out. In our tests on six compounds, our DFT code and VASP differed by 0.01 eV per atom on average in the coupling's effect on the formation energy.", "The hull is built from a list of measured and predicted phases of these elements, in the same method. Most of those were relaxed by a learned potential and then loosely by DFT, which in a few left the potential's cell as it was.", "In our tests the cohesive energies of 22 transition metals missed by 0.4 eV per atom on average, and a compound carries its elements' errors in proportion.", "The states at the Fermi level are averaged over about 0.1 eV.", "A crystal with this formula and space group has been made, but this one began from another, predicted structure, and needn't have the same arrangement of atoms.", "The formation energy is relative to ω-Zr (lower in r²SCAN than its usual form) and fcc Pt."], "values": {"formation_energy_eV_per_atom": -1.098, "energy_above_hull_meV_per_atom": 21, "cohesive_energy_eV_per_atom": 6.78, "band_gap_eV": 0.0, "states_at_fermi_level_per_eV_per_atom": 0.18, "unenhanced_sommerfeld_coefficient_mJ_per_K2_per_mol_of_atoms": 0.42, "density_g_per_cm3": 17.24, "volume_Å3_per_atom": 16.29, "magnetic_order": "none", "formation_energy_with_spin_orbit_eV_per_atom": -1.066, "band_gap_with_spin_orbit_eV": 0.0, "states_at_fermi_level_with_spin_orbit_per_eV_per_atom": 0.17, "dimensions_of_bonding": 3, "is_polar": false, "nearest_neighbours_Å": {"Pt–Pt": 2.8, "Zr–Pt": 2.84}, "neighbours": {"Zr": "12 Pt (6 at 2.84 and 6 at 2.86 Å) [anticuboctahedron]", "Pt": "8 Pt (2 at 2.80, 4 at 2.83 and 2 at 2.89 Å) and 4 Zr (2 at 2.84 and 2 at 2.86 Å) [anticuboctahedron]"}, "lowest_mixture_of_other_formulas": [{"formula": "Zr8Pt21", "space_group": "P-1", "share_of_atoms": 0.659, "formation_energy_eV_per_atom": -1.023, "structure_is_by_analogy": true}, {"formula": "ZrPt4", "space_group": "P4/mmm", "share_of_atoms": 0.341, "formation_energy_eV_per_atom": -0.893, "structure_is_by_analogy": true}], "energy_above_that_mixture_meV_per_atom": -119}, "measured": ["Measured on ZrPt3 (Pm-3m): volume 15.88 Å³/atom (diffraction)."], "structure": {"cell": {"a": 5.688, "c": 4.653}, "sites": [["Zr", "2c", "1/3", "2/3", 0.25], ["Pt", "6h", 0.8359, 0.6718, 0.25]], "relaxed_in": "r²SCAN", "before_relaxation": {"source": "a calculated one from the Open Quantum Materials Database", "space_group": "P6_3/mmc", "cell": {"a": 5.721, "c": 4.667}, "sites": [["Zr", "2c", "1/3", "2/3", 0.25], ["Pt", "6h", 0.8359, 0.6718, 0.25]]}}, "notes_on_the_results": {"notes": ["The crystal lies 21 meV per atom above another structure of this formula, one from the Materials Project in space group P6_3/mmc too but with its atoms arranged differently. That structure has a formation energy of −1.119 eV per atom and 16.3 Å³ per atom, and is listed with 16 atoms in its primitive cell. On its own mesh of k-points, that structure's gap is zero in r²SCAN.", "The relaxed crystal is itself among the listed phases.", "No lower state came from starting with parallel spins.", "Its electrons could fill whole bands, but these overlap the next by at least 1.00 eV."]}, "run_times": {"relaxation_and_ground_state": ["The learned potential PET-MAD, first guess at the structure, which DFT may not use (8 atoms): 7 s on 4 vCPUs (AMD EPYC).", "Our DFT code, r²SCAN single point, 5 runs (8 atoms): from 8 s (288 k-points, light settings) to 19 s (288 k-points, spin-polarised, light settings) on 4 vCPUs (Intel Xeon), summing to 67 s.", "Our DFT code, r²SCAN relaxation (8 atoms, 392 k-points, 5 steps): 22 s on 4 vCPUs (Intel Xeon).", "Our DFT code, r²SCAN relaxation (8 atoms, 891 k-points, 4 steps): 9 s on 16 vCPUs (Intel Xeon).", "Our DFT code, r²SCAN single point with band energies (8 atoms, 441 k-points, bands at 152 k-points): 29 s on 4 vCPUs (Intel Xeon).", "Our DFT code, r²SCAN single point with density of states (8 atoms, 175 k-points, 1,400-point k-mesh for the density of states): 26 s on 4 vCPUs (Intel Xeon).", "Our DFT code, r²SCAN+SOC single point with density of states (8 atoms, 175 k-points, 1,400-point k-mesh for the density of states): 23 s on 16 vCPUs (Intel Xeon).", "Together these used 19 vCPU-minutes."]}}